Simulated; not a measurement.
{"formula": "CaAl4O7", "space_group": "C2/c", "property": "core-level shift in X-ray photoemission", "of": {"line": "Al 2p", "reference": "aluminium, in space group 225"}, "method": {"name": "r²SCAN without spin–orbit coupling, with a core electron taken out of one atom in a supercell of 48 atoms, and the valence electrons relaxed (ΔSCF). Our own script subtracts the reference crystal's result", "program": "VASP 6.6.1, with our DFT code and pydefect 0.10.1 for a charged supercell's images", "known_error": "In our tests on 16 lines of oxides with a gap, 11 shifts were 0.4 to 1.5 eV above the measured ones, by 1.1 on average, and the others, which were Ti's and those of the narrow-gap Bi₂O₂Se, were up to 0.8 below them."}, "notes": ["The hole leaves the supercell charged. The screening part includes a correction of +0.91 eV for its periodic images, with the electrons' permittivity of 2.6 to 2.8 that our DFT code gives in r²SCAN.", "Where Al is bonded to oxygen or fluorine, as here, its line is less sure than usual. In our tests on oxides, a second code's shifts differed from VASP's by 0.3 to 0.5 eV.", "Counted from the valence band's top, as the known error's measurements of such crystals are too, a shift tells as much of that top as of the atom's charge. Counted from the Fermi level, as most spectra are, the line would lie higher by up to that top's real distance from the conduction band. The top is r²SCAN's, whose error differs between kinds of state, so a small shift between two crystals with unlike tops may be the functional's.", "The sites of Al are numbered as the structure lists them, and a value without a site is the mean over its atoms.", "A positive shift is a higher binding energy than the reference's. The initial-state part is from the level's depth in the ground state, and the screening part is positive where the hole is screened less well than in the reference. Satellites, vibrations and surfaces are left out.", "The level's depth is from the crystal's own cell, and the screening part from two runs of the supercell with the same settings, with the hole and without. There the hole's atom is a species of its own, and the others may have softer PAW files.", "The reference was calculated at its measured structure.", "The remaining notes are on the crystal's structure and ground state.", "The gap in r²SCAN is typically 20 to 30% too narrow, by our tests."], "values": {"binding_energy_from_the_valence_band_top_eV": 71.91, "binding_energy_shift_eV": -0.79, "initial_state_part_eV": -3.57, "screening_part_eV": 2.77, "binding_energy_from_the_valence_band_top_by_site_eV": {"Al1": 72.06, "Al2": 71.75}, "binding_energy_shift_by_site_eV": {"Al1": -0.64, "Al2": -0.95}, "initial_state_part_by_site_eV": {"Al1": -3.4, "Al2": -3.73}, "screening_part_by_site_eV": {"Al1": 2.77, "Al2": 2.78}, "counted_from": "the valence band's top", "reference_counted_from": "the Fermi level"}, "structure": {"cell": {"a": 12.856, "b": 8.875, "c": 5.449, "beta": 106.51}, "sites": [["Ca", "4e", 0, 0.1937, 0.25], ["Al", "8f", 0.1204, 0.4405, 0.7443], ["Al", "8f", 0.1632, 0.0861, 0.8038], ["O", "4e", 0, 0.468, 0.25], ["O", "8f", 0.1153, 0.0533, 0.0689], ["O", "8f", 0.1185, 0.2549, 0.6488], ["O", "8f", 0.1929, 0.4435, 0.0809]], "relaxed_in": "r²SCAN", "starting_structure": "a measured one from the Crystallography Open Database"}, "ground_state": {"method": "r²SCAN", "program": "our DFT code", "energy_above_hull_meV_per_atom": 2, "magnetic_order": "none"}, "run_times": {"this_property": ["Our DFT code, r²SCAN DFPT permittivity and Born charges with their ground state (24 atoms, 36 k-points): 2.4 min on 16 vCPUs (AMD EPYC).", "pydefect, image-charge correction: 2 s on 4 vCPUs (Intel Xeon).", "Its runs, timed or not, include those on its reference."]}}